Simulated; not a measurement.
{"material": "amorphous Zr₇₃Co₂₇", "nominal_atomic_percent": {"Co": 27.0, "Zr": 73.0}, "how_its_cells_were_made": "The learned potential PET-OMat-S 1.0 cooled 6 melts of about 100 atoms (starting temperature 1700 to 2000 K) at 14 to 16 K/ps, with its pressure corrected to DFT's, to 45% of their starting temperature, and then to 300 K in a few ps. VASP, in r²SCAN at one k-point, with collinear spin from a ferromagnetic start, then relaxed each glass's atoms and volume at 0 K. So fast a quench leaves more disorder than a real glass has, and the composition may really crystallise or unmix.", "cell": "Number 1 of 6. One cell's values scatter about the glass's.", "atoms_in_the_cell": {"Co": 26, "Zr": 71}, "structure": {"method": "A learned potential's quench, relaxed in r²SCAN by VASP.", "cubic_cell_side_angstrom": 12.371, "positions_angstrom": {"Co": [[1.66, 1.81, 1.65], [1.11, 5.88, 7.22], [6.85, 4.99, 11.24], [4.01, 7.13, 4.96], [7.27, 7.77, 11.99], [6.07, 2.01, 9.25], [4.11, 7.02, 2.34], [4.09, 11.05, 0.52], [1.99, 5.58, 10.12], [2.66, 0.77, 3.66], [12.29, 8.5, 1.3], [8.05, 4.29, 6.29], [2.24, 3.36, 3.64], [0.03, 10.72, 12.32], [3.9, 0.25, 6.36], [11.66, 11.44, 4.12], [5.61, 9.31, 8.37], [8.11, 0.63, 9.74], [0.57, 1.67, 10.11], [0.42, 9.17, 8.42], [7.03, 10.28, 3.71], [2.97, 9.03, 3.78], [4.39, 0.27, 10.64], [10.93, 6.27, 0.22], [8.53, 6.55, 7.93], [8.0, 5.19, 3.08]], "Zr": [[8.79, 7.56, 1.84], [0.13, 3.9, 1.86], [2.74, 10.71, 8.3], [10.64, 8.73, 11.77], [7.6, 9.09, 6.85], [4.25, 4.68, 8.99], [6.93, 0.21, 2.43], [6.22, 5.92, 1.15], [7.37, 4.31, 8.86], [11.04, 1.76, 6.27], [7.91, 9.76, 10.28], [9.24, 4.64, 1.04], [2.26, 2.15, 5.94], [5.48, 2.74, 6.8], [10.57, 1.8, 9.36], [8.35, 2.68, 11.35], [3.9, 6.58, 11.56], [7.83, 10.18, 1.12], [1.8, 8.22, 6.23], [11.24, 6.43, 2.86], [3.23, 5.05, 6.04], [9.17, 11.61, 7.94], [1.98, 3.22, 11.5], [1.91, 11.33, 5.21], [5.82, 11.94, 8.51], [4.53, 9.49, 6.11], [9.04, 6.32, 10.68], [5.16, 3.08, 11.29], [11.97, 1.19, 0.03], [3.95, 1.14, 1.02], [4.62, 9.86, 10.63], [11.71, 11.05, 9.93], [10.12, 8.57, 8.51], [10.3, 4.69, 7.62], [1.47, 11.59, 1.91], [9.44, 9.28, 4.35], [6.4, 12.0, 5.57], [0.27, 4.45, 5.12], [8.61, 6.45, 5.23], [3.37, 7.49, 8.53], [11.53, 10.47, 6.42], [2.45, 8.86, 1.25], [11.39, 4.15, 11.14], [5.6, 4.92, 4.02], [9.98, 3.85, 4.19], [5.92, 6.34, 6.76], [9.6, 1.63, 1.88], [7.53, 2.36, 4.43], [1.57, 8.94, 10.78], [1.0, 6.29, 0.17], [4.66, 1.93, 3.96], [6.26, 7.95, 3.91], [6.54, 3.0, 1.61], [0.91, 3.71, 8.48], [6.48, 0.08, 11.73], [9.29, 12.24, 4.64], [2.1, 12.08, 11.16], [3.5, 4.24, 1.65], [1.97, 6.34, 3.37], [0.04, 1.42, 3.64], [8.28, 1.89, 7.31], [5.39, 8.84, 1.08], [0.74, 0.44, 8.0], [3.37, 1.6, 8.8], [6.35, 7.2, 9.6], [4.37, 10.99, 3.2], [9.46, 11.98, 11.72], [0.28, 9.11, 3.69], [11.44, 7.19, 6.04], [10.71, 10.91, 1.89], [12.26, 6.68, 9.37]]}}, "density": {"method": "The volume that VASP's r²SCAN gave after the learned potential's quench.", "known_error": "Against 31 measured amorphous metals it was 3% high on average, and its root-mean-square error in a change was 9%.", "g_per_cm3": 7.03}}